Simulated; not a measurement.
{"formula": "Sr2Np2N5", "space_group": "Ima2", "property": "magnetic ordering temperature, exchange couplings and magnons", "method": {"name": "r²SCAN linear response, with a classical Monte Carlo", "program": "The DFT code and UppASD 6.0.2", "known_error": "Our tests had too few crystals with such spins to give its error."}, "notes": ["These values belong to the calculated collinear order, which may well not be the real one, and another order would have others.", "The spins are turned slightly, with all the electrons free to relax, and the energy is mapped on E = −Σ J e·e over pairs of unit vectors, so a positive J favours parallel spins.", "The response is on a k-mesh of 36 points, with 372 empty bands and a smearing of 0.05 eV.", "The Curie–Weiss temperature is much rougher than an ordering temperature, and can have the wrong sign where couplings compete.", "An element's sites are numbered as they come in the structure.", "The remaining notes are on the crystal's structure and ground state.", "A partly filled 5f shell has several states in r²SCAN, and a calculation can end in one that is up to 0.1 eV per atom above the lowest, with another gap and another ranking of the magnetic orders.", "The ground state's moments on neptunium are the spins alone, without the orbital moments that spin–orbit coupling brings. The real moments on neptunium, and their order, may be quite different, or they may vanish.", "r²SCAN puts the filled 5f levels of neptunium too high and the empty ones too low, so the real gap may be much wider than r²SCAN's.", "With spin–orbit coupling a gap in r²SCAN is usually too narrow, so it needn't be nearer the real one than the gap without.", "r²SCAN can choose the wrong magnetic order, or give one to a crystal that really has none."], "caution": "Some of these results are doubtful; see the notes after them.", "values": {"neel_temperature_K": null}, "structure": {"cell": {"a": 17.277, "b": 5.894, "c": 5.866}, "sites": [["Sr", "8c", 0.1117, 0.0005, 0], ["Np", "4a", 0, 0, 0.495], ["Np", "4b", 0.25, 0.0375, 0.4809], ["N", "4b", 0.25, 0.1119, 0.1087], ["N", "8c", 0.0011, 0.249, 0.2441], ["N", "8c", 0.1339, 0.5043, 0.9909]], "relaxed_in": "r²SCAN", "starting_structure": "a calculated one from the Alexandria database"}, "ground_state": {"method": "r²SCAN", "program": "dft", "energy_above_hull_meV_per_atom": 0, "magnetic_order": "antiferromagnetic"}, "notes_on_the_results": {"notes": ["Because of the f moments of Np, none of the figures below is given as a value.", "In this calculation it is an insulator. Its spins are Np1 1.23 and Np2 2.06 μB, with what they induce around them. Spin–orbit coupling is left out, and the functional describes the f moments of Np badly, so what follows may be far from the truth.", "The chief couplings in meV, each with the first atom's number of such neighbours and how their spins lie: Np2–Np2 +0.5 (2 at 3.86 Å, opposed), +9.3 (2 at 4.48 Å, opposed), +1.2 (2 at 5.89 Å, parallel); Np1–Np1 −17.1 (4 at 4.16 Å, opposed), +1.4 (4 at 8.32 Å, parallel); Np1–Np2 −14.1 (2 at 4.33 Å, opposed). They are chosen by strength, number and nearness, and the strongest left out is Np2–Np2 +0.9 (2 at 5.87 Å, parallel).", "All of one atom's couplings add up to: Np1 +95.3, Np2 +10.5 meV. In such a sum each counts as positive where it favours this order. The model fades them out between 7 and 14 Å, and each sum is of the faded ones, though the chief couplings are given whole. In the model, parallel spins lie 53 meV per spin above this order, with the structure held.", "Cooled in UppASD, the model ends in a spiral or canted state, 2.6 meV per spin below this order. That gain is 8.8% of the cooled state's energy. In that state the Np1–Np2 pairs at 4.33 Å that are opposed in this order have a mean cosine of −0.67, and the Np2–Np2 pairs at 4.48 Å that are opposed in this order have a mean cosine of +0.47.", "In a classical Monte Carlo (UppASD) the cooled state orders at 179 K, against 300 K in mean field. That state isn't the collinear order that was calculated. Couplings from small turns may not hold so far from the calculated order, so they suggest only that turning some spins would lower it. The Curie–Weiss temperature is −105 K for these classical spins.", "With the same couplings, quantum spins that all had one S would have mean-field and Curie–Weiss temperatures (S + 1)/S times as large as these classical ones. But the model's moments differ in size, and if the real spins do too, no such factor holds.", "The remaining notes are on the crystal's structure and ground state.", "The ground state's band edges weren't searched for again with spin–orbit coupling, so its gap with that may be too wide."]}, "run_times": {"this_property": ["r²SCAN single point (36 atoms, 32 k-points, spin-polarised, light settings): 1.9 min on 16 vCPUs (Intel Xeon).", "r²SCAN single point with exchange couplings (36 atoms, 36 k-points, spin-polarised): 18 min on 32 vCPUs (Intel Xeon).", "UppASD, classical Heisenberg Monte Carlo temperature scan with the model's ground state (8 spins and 632 couplings per cell, supercells of some thousands of spins): 54 s on 16 vCPUs (AMD EPYC).", "Together these used 11 vCPU-hours."]}}